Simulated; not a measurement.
{"material": "amorphous Zr₆₃Si₃₁Hf₆ oxide", "nominal_atomic_percent": {"Hf": 2.0, "O": 66.67, "Si": 10.33, "Zr": 21.0}, "how_its_cells_were_made": "The learned potential PET-MAD-S 1.6 cooled 6 melts of about 100 atoms (starting temperature 3400 to 4100 K) at 74 to 90 K/ps, with its pressure corrected to DFT's, to 45% of their starting temperature, and then to 300 K in a few ps. VASP, in r²SCAN+rVV10 without spin, then relaxed each glass's atoms and volume at 0 K. Springs kept the hot anions from pairing. So fast a quench leaves more disorder than a real glass has, and the composition may really crystallise or unmix.", "cell": "Number 3 of 6. One cell's values scatter about the glass's.", "atoms_in_the_cell": {"Hf": 2, "O": 66, "Si": 10, "Zr": 21}, "structure": {"method": "A learned potential's quench, last relaxed in r²SCAN+rVV10 by our DFT code.", "cubic_cell_side_angstrom": 10.956, "positions_angstrom": {"Hf": [[5.0, 9.12, 0.84], [8.37, 2.1, 9.87]], "O": [[8.75, 4.82, 6.06], [4.46, 0.73, 0.29], [6.31, 1.32, 2.05], [4.91, 6.34, 8.94], [5.32, 8.9, 9.79], [0.38, 4.65, 9.68], [3.66, 5.8, 2.93], [7.0, 1.75, 8.54], [8.2, 6.8, 7.56], [8.79, 1.91, 1.98], [1.43, 4.75, 1.63], [5.31, 6.17, 5.55], [2.55, 2.7, 0.55], [7.53, 3.46, 0.04], [8.83, 9.36, 3.26], [7.51, 0.52, 4.21], [9.66, 2.36, 8.23], [3.87, 1.82, 2.85], [9.13, 7.31, 5.1], [5.38, 2.94, 6.68], [0.3, 10.27, 10.88], [0.81, 3.65, 6.72], [0.8, 0.1, 4.61], [9.75, 4.3, 1.66], [8.74, 0.31, 6.65], [9.63, 2.4, 5.48], [6.96, 7.59, 3.52], [2.48, 9.42, 7.82], [2.83, 3.9, 8.7], [1.99, 0.07, 1.76], [1.29, 6.53, 4.23], [6.1, 0.44, 6.42], [1.77, 8.78, 3.03], [8.53, 0.36, 10.75], [9.22, 6.77, 2.4], [4.41, 1.24, 8.41], [0.4, 2.06, 2.19], [10.61, 4.47, 4.25], [3.08, 6.65, 6.98], [5.07, 8.27, 7.19], [1.28, 8.74, 5.69], [1.88, 7.16, 9.28], [5.31, 3.88, 3.56], [2.29, 3.32, 3.92], [3.6, 5.36, 0.2], [3.09, 1.07, 5.34], [5.37, 7.32, 1.44], [5.33, 3.83, 9.29], [5.07, 3.46, 0.92], [6.74, 5.36, 1.8], [10.39, 2.35, 10.85], [10.82, 6.3, 6.76], [10.58, 9.01, 8.31], [6.98, 9.49, 1.25], [8.02, 3.73, 3.82], [0.36, 0.95, 7.11], [9.19, 8.27, 0.18], [3.07, 8.77, 0.07], [3.39, 4.25, 5.92], [4.62, 10.28, 2.44], [1.88, 1.52, 9.39], [3.6, 8.02, 4.79], [0.72, 7.1, 0.99], [7.45, 9.24, 5.55], [7.77, 9.36, 8.76], [7.11, 6.68, 10.37]], "Si": [[8.14, 8.36, 4.35], [1.98, 8.01, 4.4], [4.76, 0.83, 1.89], [4.31, 7.33, 6.09], [9.2, 3.83, 4.87], [7.46, 10.86, 5.7], [10.08, 2.77, 1.48], [5.75, 1.56, 7.56], [9.21, 6.33, 6.41], [9.8, 1.5, 6.81]], "Zr": [[5.5, 6.07, 3.41], [9.38, 9.65, 9.86], [0.91, 7.83, 7.59], [1.4, 9.0, 1.1], [1.8, 10.79, 6.32], [5.63, 5.25, 10.79], [3.66, 8.21, 8.92], [1.16, 1.17, 0.27], [10.85, 5.81, 2.55], [0.8, 3.1, 8.59], [1.49, 4.73, 5.3], [4.33, 4.72, 7.72], [7.96, 10.95, 2.31], [7.71, 7.45, 1.31], [1.65, 5.69, 10.74], [3.34, 4.02, 2.02], [3.98, 2.38, 10.04], [1.82, 1.22, 3.44], [6.77, 7.76, 8.58], [7.06, 3.34, 2.07], [4.26, 2.77, 4.92]]}}, "density": {"method": "The volume that VASP's r²SCAN+rVV10 gave after the learned potential's quench.", "known_error": "It was 4% from the measured density (root mean square) in 45 oxide glasses and dense films.", "g_per_cm3": 4.56}, "thermal_conductivity": {"method": "Calculated by the harmonic theory of Allen and Feldman, in r²SCAN+rVV10 without spin, by our plane-wave PAW DFT code. That relaxed the cell's atoms again at its volume, to 0.003 eV/Å, and found its force constants by perturbation theory, at 500 eV and Γ. They were interpolated to 4×4×4 wavevectors, with the long-ranged forces of the Born charges. A mode's diffusivity sums its couplings to the others by the heat flux, and we gave that sum's delta function a Gaussian's standard deviation of 1.2 meV, which is four spacings of the lower half of the modes. The modes have Bose–Einstein statistics, and the structure is frozen at every temperature. Anharmonicity, the long free paths of sound waves, any electrons' heat and a film's interfaces are left out.", "known_error": "It usually reads low, and it failed its check on films. For about 55 bulk oxide glasses at room temperature, it gave a median 0.8 of the measured value, and 0.65 to 1.1 for eight in ten. About a quarter of those were measured as diffusivities, which we multiplied by our own heat capacities. For 19 oxide and nitride films the median was 0.8 too, but that range was 0.5 to 1.6, and it predicted the changes between one laboratory's films no better than assuming none. In–Zn and In–Ga–Zn oxides read 0.45 to 0.75, and no oxide of Hf or Zr could be checked. Other temperatures are nearly unchecked, and the cold values can be much lower still, as Si₃N₄'s was at 100 K.", "at_300_k_w_per_m_k": 0.802, "along_x_y_and_z_at_300_k_w_per_m_k": [0.764, 0.798, 0.843], "by_temperature_w_per_m_k": {"100 K": 0.405, "150 K": 0.559, "200 K": 0.668, "250 K": 0.745, "300 K": 0.802, "400 K": 0.874, "500 K": 0.917, "600 K": 0.943}}, "dielectric_response": {"method": "Perturbation theory in r²SCAN+rVV10 by our DFT code, on a shifted 2×2×2 mesh, with the ions' part from the harmonic modes at Γ. One soft mode can dominate that part in a cell.", "known_error": "These weren't themselves checked against measurements. In 356 oxide cells both constants were a median 2% above those of a method in VASP, whose static constant erred by about 25% against measured oxides. That one was 1.6 to 1.8 times too high for five of nine films with much La or Zr, and only 0.4 to 0.6 of the four highest measured constants, those of Nb₂O₅, SrTa₂O₆, LaLuO₃ and a bismuth borate.", "electronic_dielectric_constant": 3.71, "static_dielectric_constant": 13.6, "mean_born_charges_e": {"Hf": 4.7, "O": -2.23, "Si": 3.59, "Zr": 4.85}}, "run_times": ["r²SCAN+rVV10 relaxation, perturbation theory with a field and Allen–Feldman sums in our DFT code (99 atoms): 580 s on 16 vCPUs (AMD EPYC)."]}